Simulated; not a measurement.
{"formula": "TiCoGa", "space_group": "R3m", "property": "Bader charges", "method": {"name": "r²SCAN, with Bader's analysis of the density", "program": "our DFT code", "known_error": "In our tests on over 100 crystals, our DFT code's and VASP's mean charges of an element differed by 0.01 e in the median, and by about 0.3 e at most, in perchlorates, where our DFT code's match a calculation with all the electrons."}, "notes": ["Sites are numbered by element in the order of the structure's list, and are given only where an element's atoms differ by 0.05 e or more.", "A Bader charge is not an oxidation state: in a salt it's usually smaller, and in an alloy it also counts how the atoms share the space.", "Our own script averages the atoms' charges, and gives any maximum of the density on a bond between two like atoms of a non-metal or metalloid to those atoms.", "Electrons between the atoms, as in an electride, count as an atom's unless the density has a maximum there.", "The remaining notes are on the crystal's structure and ground state.", "r²SCAN puts the magnetic metals Cr, Fe and Co too low in energy beside many of their compounds, so one that has been made can seem unstable, most of all where that element is among its competing phases."], "caution": "The crystal's structure or ground state is in some doubt; see the notes after the results.", "structure": {"cell": {"a": 4.081, "c": 17.562}, "sites": [["Ti", "3a", 0, 0, 0], ["Ti", "3a", 0, 0, 0.1699], ["Co", "3a", 0, 0, 0.3121], ["Co", "3a", 0, 0, 0.4465], ["Ga", "3a", 0, 0, 0.5846], ["Ga", "3a", 0, 0, 0.7483]], "relaxed_in": "r²SCAN", "starting_structure": "a calculated one from the Alexandria database"}, "values": {"mean_charges_e": {"Ti": 1.35, "Co": -1.02, "Ga": -0.32}, "charges_of_unlike_sites_e": {"Ti1": 1.32, "Ti2": 1.38, "Co1": -1.06, "Co2": -0.98, "Ga1": -0.36, "Ga2": -0.29}, "mean_basin_volumes_Å3": {"Ti": 10.4, "Co": 15.5, "Ga": 16.3}}, "ground_state": {"method": "r²SCAN", "program": "our DFT code", "energy_above_hull_meV_per_atom": 91, "magnetic_order": "antiferromagnetic"}, "notes_on_the_results": {"notes": ["The remaining notes are on the crystal's structure and ground state.", "Another structure of this formula, one built by analogy with a form of TiNiGa, in space group P-62m, lies 44 meV per atom below the crystal.", "DFT often gives a metal weak moments that the real one lacks, so this one's may not be real.", "In its magnetic order, a distortion strains the crystal by up to 0.3% and shifts atoms by up to 0.02 Å, which is averaged out in the structure that is given."]}, "run_times": {"this_property": ["Our DFT code, r²SCAN single point with Bader charges (12 atoms, 648 k-points, spin-polarised): 70 s on 16 vCPUs (AMD EPYC)."]}}